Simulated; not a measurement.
{"formula": "Ba2Cu2Si", "space_group": "R-3m", "property": "Bader charges", "method": {"name": "r²SCAN+rVV10, with Bader's analysis of the density", "program": "our DFT code", "known_error": "In our tests on over 100 crystals, our DFT code's and VASP's mean charges of an element differed by 0.01 e in the median, and by about 0.3 e at most, in perchlorates, where our DFT code's match a calculation with all the electrons."}, "notes": ["A Bader charge is not an oxidation state: in a salt it's usually smaller, and in an alloy it also counts how the atoms share the space.", "Our own script averages the atoms' charges, and gives any maximum of the density on a bond between two like atoms of a non-metal or metalloid to those atoms.", "Electrons between the atoms, as in an electride, count as an atom's unless the density has a maximum there."], "structure": {"cell": {"a": 4.153, "c": 28.487}, "sites": [["Ba", "6c", 0, 0, 0.4294], ["Cu", "6c", 0, 0, 0.3197], ["Si", "3a", 0, 0, 0]], "relaxed_in": "r²SCAN+rVV10", "starting_structure": "a calculated one from the Alexandria database"}, "values": {"mean_charges_e": {"Ba": 0.72, "Cu": -0.39, "Si": -0.48}, "mean_basin_volumes_Å3": {"Ba": 41.2, "Cu": 16.5, "Si": 21.4}, "electrons_outside_the_atoms_per_formula_unit": 0.19}, "ground_state": {"method": "r²SCAN+rVV10", "program": "our DFT code", "energy_above_hull_meV_per_atom": 70, "magnetic_order": "none"}, "notes_on_the_results": {"notes": ["The density has maxima away from the nuclei, whose 0.19 electrons per formula unit belong to no atom.", "The basins leave out 4% of the cell, where the density is under 0.001 electrons per bohr³ or belongs to no atom."]}, "run_times": {"this_property": ["Our DFT code, r²SCAN+rVV10 single point with Bader charges (5 atoms, 722 k-points): 22 s on 4 vCPUs (AMD EPYC)."]}}